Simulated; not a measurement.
{"formula": "ScHfFeCo", "space_group": "P4mm", "property": "Bader charges", "method": {"name": "r²SCAN, with Bader's analysis of the density", "program": "our DFT code", "known_error": "In our tests on over 100 crystals, our DFT code's and VASP's mean charges of an element differed by 0.01 e in the median, and by about 0.3 e at most, in perchlorates, where our DFT code's match a calculation with all the electrons."}, "notes": ["A Bader charge is not an oxidation state: in a salt it's usually smaller, and in an alloy it also counts how the atoms share the space.", "Our own script averages the atoms' charges, and gives any maximum of the density on a bond between two like atoms of a non-metal or metalloid to those atoms.", "Electrons between the atoms, as in an electride, count as an atom's unless the density has a maximum there.", "The values leave out spin–orbit coupling.", "The remaining notes are on the crystal's structure and ground state.", "r²SCAN puts the magnetic metals Cr, Fe and Co too low in energy beside many of their compounds, so one that has been made can seem unstable, most of all where that element is among its competing phases.", "r²SCAN can give a metal moments that are too large, or that the real one lacks, and can choose the wrong order."], "structure": {"cell": {"a": 3.14, "c": 6.232}, "sites": [["Sc", "1a", 0, 0, 0], ["Hf", "1a", 0, 0, 0.4929], ["Fe", "1b", 0.5, 0.5, 0.2565], ["Co", "1b", 0.5, 0.5, 0.74]], "relaxed_in": "r²SCAN", "starting_structure": "a calculated one from the Alexandria database"}, "values": {"mean_charges_e": {"Sc": 1.44, "Hf": 1.3, "Fe": -1.37, "Co": -1.37}, "mean_basin_volumes_Å3": {"Sc": 10.6, "Hf": 13.8, "Fe": 18.4, "Co": 18.7}}, "ground_state": {"method": "r²SCAN", "program": "our DFT code", "energy_above_hull_meV_per_atom": 93, "magnetic_order": "ferrimagnetic", "kind_of_order_is_decided_in_this_method": false}, "run_times": {"this_property": ["Our DFT code, r²SCAN single point with Bader charges (4 atoms, 3,388 k-points, spin-polarised): 2.7 min on 4 vCPUs (AMD EPYC)."]}}